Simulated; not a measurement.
{"formula": "CuMgInTe3", "space_group": "Cm", "property": "surface energy and band edges", "of": {"face": "(1 0 0)", "terminations": ["Mg, with Te at 0.08 Å beneath it as cut", "InTe, with CuTe at 2.15 Å beneath it as cut"]}, "method": {"name": "r²SCAN+rVV10 on a slab", "program": "dft"}, "notes": ["The cut breaks 3.6 In–Te (2.80 Å) and 3.6 Mg–Te (2.82 Å) bonds per nm², for the two new faces together.", "The slab's two sides differ, so its energy and stress are their means, and any pair of numbers is in the order of the terminations.", "The slab is bare and stoichiometric. A learned potential (PET-OMat) chose its cut.", "The values leave out spin–orbit coupling.", "The remaining notes are on the crystal's structure and ground state.", "r²SCAN+rVV10 puts Cu's and Ag's filled d levels too high, so such a compound's gap is typically 0.6 to 1.1 eV too narrow, and can close.", "With spin–orbit coupling a gap in r²SCAN+rVV10 is usually too narrow, so it needn't be nearer the real one than the gap without."], "caution": "Some of these results are doubtful; see the notes after them.", "values": {"mean_surface_energy_J_per_m2": null, "ionisation_energy_eV": null, "electron_affinity_eV": null}, "structure": {"cell": {"a": 14.748, "b": 4.443, "c": 6.277, "beta": 115.18}, "sites": [["Cu", "2a", 0, 0, 0], ["Mg", "2a", 0.3384, 0, 0.3245], ["In", "2a", 0.6631, 0, 0.6373], ["Te", "2a", 0.1572, 0, 0.9131], ["Te", "2a", 0.4985, 0, 0.2042], ["Te", "2a", 0.8448, 0, 0.5957]], "relaxed_in": "r²SCAN+rVV10", "starting_structure": "a calculated one, made by putting other elements into a structure from the Materials Project or the Crystallography Open Database and relaxing it with the learned potential PET-OMat", "slab": {"atoms": 18, "thickness_A": 20.0, "surface_cell": {"a": 4.44, "b": 6.28, "gamma": 90.0}}}, "ground_state": {"method": "r²SCAN+rVV10", "program": "dft", "energy_above_hull_meV_per_atom": 27, "magnetic_order": "none"}, "notes_on_the_results": {"notes": ["As cut, the slab has an electric field inside, from a polar cut or from charge that passes between its sides, and it wasn't relaxed. Another termination of this face needn't have one. Such a field tilts a slab's levels, and makes its energy depend on its thickness. So its figures are unreliable, and none is given as a value."], "on_the_method": {"known_error": "None applies, since it gives no value."}}, "run_times": {"this_property": ["The learned potential PET-OMat, first guess at the structure, which DFT may not use (6 atoms): 10 s on 4 vCPUs (AMD EPYC).", "The learned potential PET-OMat, screening and relaxations of candidate slabs, 5 runs (at most 128 atoms): from 32 s (1 face) to 5.6 min (15 faces) on 16 vCPUs (AMD EPYC), summing to 9.0 min.", "r²SCAN+rVV10 relaxation in a fixed cell (30 atoms, 8 k-points, cell with vacuum, 5 steps): 4.3 min on 4 vCPUs (Intel Xeon).", "r²SCAN+rVV10 relaxation in a fixed cell (48 atoms, 8 k-points, cell with vacuum, 6 steps): 2.0 min on 16 vCPUs (AMD EPYC).", "r²SCAN+rVV10 single point, 6 runs: from 25 s (6 atoms, 168 k-points) to 3.6 min (6 atoms, 1,170 k-points) on 4 vCPUs, summing to 6.8 min.", "r²SCAN+rVV10 single point, 24 runs: from 13 s (12 atoms, 96 k-points) to 7.0 min (72 atoms, 40 k-points, cell with vacuum) on 16 vCPUs (AMD EPYC), summing to 41 min.", "r²SCAN+rVV10 single point with band energies (48 atoms, 15 k-points, bands at 17 k-points, cell with vacuum): 2.6 min on 16 vCPUs (AMD EPYC).", "r²SCAN+rVV10 single point with band energies, 2 runs (6 atoms, bands at 1 k-point): 10 s (72 k-points) and 13 s (135 k-points) on 4 vCPUs (AMD EPYC).", "HSE06 single point with band energies (6 atoms, 72 k-points, bands at 3 k-points): 27 s on 16 vCPUs (Intel Xeon).", "HSE06 single point (30 atoms, 6 k-points, cell with vacuum): 23 min on 16 vCPUs (AMD EPYC).", "Together these used 22 vCPU-hours.", "These runs were for 8 cuts of its faces together."]}}